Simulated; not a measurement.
{"formula": "KTlGeSe2S", "space_group": "C2/m", "property": "band gap under pressure", "method": {"name": "r²SCAN+rVV10, from cells of slightly less and more volume with the shape and atoms relaxed, at 0 K", "program": "dft", "known_error": "In our tests of r²SCAN on nine mostly stiff crystals without moments, the gap's dE/d ln V was on average 1.0 eV from the measured one and its dE/dP 7 meV per GPa, though a soft crystal's error per GPa can be many times that."}, "notes": ["The slopes leave out spin–orbit coupling, which can change them.", "The remaining notes are on the crystal's structure and ground state.", "The gap in r²SCAN+rVV10 is typically 20 to 30% too narrow, by our tests."], "structure": {"cell": {"a": 12.967, "b": 6.742, "c": 9.577, "beta": 123.87}, "sites": [["K", "4i", 0.2163, 0, 0.8358], ["Tl", "4i", 0.3962, 0, 0.6114], ["Ge", "4i", 0.1117, 0, 0.1848], ["Se", "4i", 0.0964, 0, 0.4131], ["Se", "4i", 0.3109, 0, 0.242], ["S", "4g", 0, 0.2496, 0]], "relaxed_in": "r²SCAN+rVV10", "starting_structure": "a calculated one from the Open Quantum Materials Database"}, "values": {"gap_slope_with_pressure_meV_per_GPa": -73.4, "gap_slope_with_log_volume_eV": 1.42, "least_direct_gap_slope_with_log_volume_eV": 1.71, "hydrostatic_bulk_modulus_GPa": 19.3}, "ground_state": {"method": "r²SCAN+rVV10", "program": "dft", "energy_above_hull_meV_per_atom": 0, "band_gap_eV": 1.69, "band_gap_with_spin_orbit_eV": 1.65, "magnetic_order": "none"}, "notes_on_the_results": {"notes": ["With 2% less and more volume (steps of 0.02 in ln V), and the shape and atoms relaxed, the pressure changes by +0.41 and −0.36 GPa, which is a bulk modulus of 19.3 GPa. Each 1% of volume changes a by 0.48%, b by 0.32% and c by 0.40%, and the angles too.", "The r²SCAN+rVV10 gap changes by −26 meV when squeezed and by +30 meV when stretched, so dE/d ln V is 1.42 eV and dE/dP is −73.4 meV per GPa.", "The least direct gap changes by −32 meV when squeezed and by +37 meV when stretched, so its dE/d ln V is 1.71 eV and its dE/dP is −88.5 meV per GPa.", "The remaining notes are on the crystal's structure and ground state.", "The crystal's relaxation began in space group P-1 with 12 atoms in the primitive cell, and ended within 0.03 Å of the higher symmetry of space group C2/m."]}, "run_times": {"this_property": ["r²SCAN+rVV10 relaxation in a fixed cell, 11 runs (12 atoms, 120 k-points): from 18 s (5 steps) to 69 s (6 steps) on 16 vCPUs, summing to 6.7 min.", "r²SCAN+rVV10 single point with band energies, 3 runs (12 atoms): from 16 s (40 k-points, bands at 81 k-points) to 25 s (32 k-points, bands at 81 k-points) on 16 vCPUs (Intel Xeon), summing to 64 s.", "Together these used 2.1 vCPU-hours."]}}